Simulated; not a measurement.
{"formula": "Th4CmO10", "space_group": "I4/mmm", "property": "magnetic ground state among collinear orders", "method": {"name": "r²SCAN", "program": "dft", "known_error": "On compounds of Ce, Yb and the actinides in our tests, it told rightly whether a magnet has a net moment or is an antiferromagnet in 29 of 41, and gave moments to 30 of 43 that have no magnetic order."}, "notes": ["The moments are spins alone, and a site's is that within a sphere whose radius is about 0.4 of its atom's shortest bond.", "The values with spin–orbit coupling rest on a further run, with no atom moved and the spins started along c. All the others leave it out.", "Nearly all the compounds of Cm from which the hull is built are copies of like elements' compounds, so a missing competing phase is likelier than usual.", "A partly filled 5f shell has several states in r²SCAN, and a calculation can end in one that is up to 0.1 eV per atom above the lowest, with another gap and another ranking of the magnetic orders.", "The moments on curium are the spins alone, without the orbital moment, which opposes the spin and is usually as large or larger. The real moments on curium, and their order, may be quite different, or they may vanish.", "r²SCAN puts the filled 5f levels of curium too high and the empty ones too low, so the real gap may be much wider than r²SCAN's, as it was by 1.5 to 2 eV in our tests of three dioxides."], "caution": "Some of these results are doubtful; see the notes after them.", "values": {"magnetic_order": "antiferromagnetic", "kind_of_order_is_decided_in_this_method": true, "net_moment_μB_per_formula_unit": 0.0, "site_moments_μB": {"Cm": [5.9, -5.9]}, "with_spin_orbit": {"sizes_of_spin_moments_μB": {"Cm": 5.68}}, "without_it_on_the_same_k_points": {"sizes_of_spin_moments_μB": {"Cm": 5.9}}, "list_of_orders": [{"order": "the ground state's order (spins opposed in all of the Cm–Cm pairs at 3.94 Å and half at 14.16 Å)", "energy_meV_per_magnetic_atom": -14.0}, {"order": "spins opposed in half of the Cm–Cm pairs at 3.94 Å and half at 14.16 Å", "energy_meV_per_magnetic_atom": -9.5}, {"order": "parallel spins", "energy_meV_per_magnetic_atom": 0}, {"order": "spins opposed in none of the Cm–Cm pairs at 3.94 Å and all at 14.16 Å", "energy_meV_per_magnetic_atom": 0.1}]}, "structure": {"cell": {"a": 3.938, "c": 27.794}, "sites": [["Th", "4e", 0, 0, 0.1994], ["Th", "4e", 0, 0, 0.4019], ["Cm", "2a", 0, 0, 0], ["O", "4d", 0, 0.5, 0.25], ["O", "8g", 0, 0.5, 0.0483], ["O", "8g", 0, 0.5, 0.1489]], "relaxed_in": "r²SCAN", "starting_structure": "a guess, made by putting other elements into another crystal's structure, with its cell estimated from like compounds, by learned potentials and a fit to DFT's volumes"}, "ground_state": {"method": "r²SCAN", "program": "dft", "energy_above_hull_meV_per_atom": 12}, "notes_on_the_results": {"notes": ["By their coarse meshes of k-points, the list's energies can be several meV off.", "Spins are opposed in all of the Cm–Cm pairs at 3.94 Å and in none at 5.57 Å. The spins form alternating (110) layers, 2.8 Å apart.", "This is the lowest state found from four collinear starts. The list's distances and energies, per Cm, are from rougher runs with fewer k-points, on the structure relaxed from parallel spins. With the two compared states relaxed and with the full k-points, this state lies 14.7 meV per Cm below parallel spins. In the list, the states at 0 and +0.1 are metals."]}}